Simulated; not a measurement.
{"formula": "Cs2Th(AsO4)2", "space_group": "I4_1/amd", "property": "lattice thermal conductivity", "of": {"temperature_K": 300}, "method": {"name": "harmonic phonons by finite displacements in r²SCAN", "program": "Our DFT code for the forces and phonopy 4.13 for the interpolation, with our own scripts for the force constants and sums", "known_error": "In our tests of r²SCAN, 11 of 136 crystals with a measured structure had an imaginary mode, and in 7 crystals whose lowest mode was at 20i to 73i cm⁻¹, VASP's lay within 9 cm⁻¹ of it."}, "notes": ["Wavevectors q are in the reciprocal axes of the conventional cell.", "The vibrations are calculated without spin–orbit coupling, which can shift them with such heavy atoms.", "The remaining notes are on the crystal's structure and ground state.", "The gap in r²SCAN is typically 20 to 30% too narrow, by our tests."], "structure": {"origin_choice": 2, "cell": {"a": 7.367, "c": 18.557}, "sites": [["Cs", "8c", 0, 0, 0], ["Th", "4b", 0, 0.25, 0.375], ["As", "8e", 0, 0.25, 0.1995], ["O", "16h", 0, 0.0663, 0.605], ["O", "16h", 0, 0.0729, 0.2573]], "relaxed_in": "r²SCAN", "starting_structure": "a measured one from the Crystallography Open Database"}, "values": {"conductivity_W_per_m_K": null}, "ground_state": {"method": "r²SCAN", "program": "our DFT code", "energy_above_hull_meV_per_atom": 0, "magnetic_order": "none"}, "notes_on_the_results": {"notes": ["No conductivity was calculated, since the Boltzmann equation needs every phonon to be real.", "There are imaginary modes at 3 of the 4 wavevectors that were calculated. The lowest calculated mode is 19i cm⁻¹ at q = (1/2, 0, 1/2). It has 100% of its kinetic energy on Cs, and moves the atoms mostly along c. Cs moves furthest. So the crystal would probably distort at 0 K, unless zero-point motion prevents it. Heat can make such a structure stable, which harmonic phonons can't show."]}, "run_times": {"this_property": ["Our DFT code, r²SCAN single point (26 atoms, 4×4×4 k-mesh): 26 s on 4 vCPUs (AMD EPYC).", "Our DFT code, r²SCAN single point, 58 runs: from 14 s (26 atoms, 4×4×4 k-mesh) to 57 s (52 atoms, 32 k-points) on 16 vCPUs, summing to 37 min.", "Our DFT code, r²SCAN DFPT permittivity and Born charges with their ground state (26 atoms, 3×3×3 k-mesh, further k-points of its own for the field's response): 20 s on 16 vCPUs (Intel Xeon).", "phonopy, phonon spectrum and thermal properties from given force constants (26 atoms): 7 s on 4 vCPUs (AMD EPYC).", "phonopy, phonon density of states from given force constants (26 atoms): 4 s on 4 vCPUs (AMD EPYC).", "Together these used 9.9 vCPU-hours."]}}